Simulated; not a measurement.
{"material": "AlN with Zn on 8.33% of the cation sites and Ti on 8.33% of the cation sites, as a (0001) film at 0% biaxial strain", "series": ["AlN with 4 X on cation sites and 4 Ti on cation sites, in a cell of 48 formula units, as a film at 0% strain: the element X changes", "AlN with 4 Zn on cation sites and 4 X on cation sites, in a cell of 48 formula units, as a film at 0% strain: the element X changes", "AlN with n Zn on cation sites and n Ti on cation sites, in a cell of 48 formula units, as a film at 0% strain: the number n changes", "AlN with 4 Zn on cation sites and 4 Ti on cation sites, in a cell of 48 formula units, as a film: the strain changes"], "method": "Plane-wave PAW DFT in our DFT code, with static nuclei, in a neutral periodic cell of 48 formula units, Al40Zn4Ti4N48. Structures were searched with the learned potential PET-MAD, which also proposed the steps, and relaxed on r²SCAN+rVV10's forces at the k-point (¼, ¼, ¼). Values in r²SCAN, PBEsol and LDA are each relaxed again in that functional, on its own lattice, and HSE06's are single points on the r²SCAN+rVV10 structures. Energies, gaps and charges are taken on four k-points that include Γ, after a search for lower electronic states, which also tries spin in the main method, and in the others if the gap is narrow. A gap is between the last filled and the first empty level there, a defect's included. The smooth cutoff is centred at 570 eV, or 510 eV in HSE06. The film is a bulk cell with no surfaces, whose plane is held at this strain from the same composition's stress-free wurtzite phase (positive is tensile). Its height is free. The cations are in one fixed quasi-random arrangement. Coordinations are Hoppe's effective ones, with their weighted bond lengths. The dopants' and vacancies' sites aren't searched again in the reversed state, so it can differ in energy. Uniform reversal is a climbing elastic band on which the columns of atoms along c are held in step. The atoms are otherwise free. A barrier is its top over the starting state. That top wasn't tested for a second unstable direction, so a lower way may lie beside it. The polarisation is half the charge that a reversal moves along c, by Berry phases. Those phases, and the images' and the reversed state's energies, are at (¼, ¼, ¼). The steepest slope is the field along c at which the band's own path would run downhill throughout. Nothing is relaxed in a field, so it only estimates the intrinsic coercive field. Real films switch by nuclei and moving walls, at lower fields. The free path holds no atoms, and its barrier depends on the cell's size. It was searched with PET-MAD, on which its way between the saddles rests. The other methods have only the saddle that is highest in the main one.", "known_errors": ["The checks against measurements give mean differences, for r²SCAN+rVV10 unless another method is named. Our marks were set beforehand. A value's is in brackets, and changes between compositions or stresses have to be within 50% of their size, with 80% going the right way.", "The polarisation, against the remanent one of AlScN, AlBN, AlYN, AlGdN, GaScN and ZnMgO films: 7% off on 15 values (mark 10%); the changes are 37% off; 6 of 6 go the right way. This met our marks.", "The steepest slope of a uniform reversal's energy against its polarisation, in stress-free cells, against alloy films' coercive fields: 4.0 times as large on 9 values (mark 50%). This missed our marks. In clamped AlScN it's 6 times. Films switch by nuclei and moving walls.", "That slope's relative changes, against those of coercive fields: the changes are 39% off; 12 of 14 go the right way. This met our marks.", "Barriers have no measured values. Other dopants weren't checked, nor the effects of vacancies.", "VASP's r²SCAN+rVV10 differs by 1% on 6 barriers (of 228 meV per formula unit on average).", "In undoped crystals, on 24 barriers (of 409 meV per formula unit on average), the differences from the RPA are 3% for r²SCAN+rVV10, 4% for r²SCAN, 8% for PBEsol, 4% for LDA and 2% for HSE06.", "The free path is searched twice, the second time harder, and the lower sound one is kept. ", "Our DFT code warns that the Berry phases' mesh is coarse, but 2×2×4 k-points changed 7 polarisations by 0.2% at most.", "Another quasi-random arrangement of the dopants changed 12 uniform barriers by 4% on average, and 19 meV per formula unit at most."], "starting_state": {"r²SCAN+rVV10": {"a_A": 3.137, "c_A": 4.988, "c_over_a": 1.59, "mean_u": 0.3836, "least_and_most_buckling_of_a_column_A": [0.45, 0.63], "volume_per_cation_site_A3": 21.26, "by_element": {"Al": {"coordination": 4.0, "bond_A": 1.889, "bader_charge_e": 2.5}, "Zn": {"coordination": 4.0, "bond_A": 2.026, "bader_charge_e": 1.1}, "Ti": {"coordination": 4.0, "bond_A": 1.922, "bader_charge_e": 2.04}, "N": {"coordination": 3.9, "bond_A": 1.9, "bader_charge_e": -2.35}}, "mean_stress_in_the_plane_GPa": 0.0}, "gap_eV": {"r²SCAN+rVV10": 2.02, "HSE06": 2.98}}, "uniform_reversal": {"by the layered hexagonal structure": {"motion": "Each buckled layer flattens, and buckles the other way.", "barrier_meV_per_formula_unit": {"r²SCAN+rVV10": 355.5, "r²SCAN": 361.5, "PBEsol": 318.5, "LDA": 323.9, "HSE06": 354.0}, "polarisation_uC_per_cm2": {"r²SCAN+rVV10": 130.6, "r²SCAN": 130.4, "PBEsol": 129.5, "LDA": 131.5}, "steepest_slope_as_a_field_there_and_back_MV_per_cm": {"r²SCAN+rVV10": [31.7, 30.9], "r²SCAN": [31.9, 31.1], "PBEsol": [28.6, 27.8], "LDA": [29.5, 29.0]}, "reversed_state's_energy_meV_per_formula_unit": {"r²SCAN+rVV10": 3.8, "r²SCAN": 3.8, "PBEsol": 3.1, "LDA": 3.1}, "r²SCAN+rVV10": {"anions'_mean_travel_against_the_cations_A": 1.159, "effective_charge_of_an_anion_over_that_travel_e": -2.99, "images": {"charge_switched_uC_per_cm2": [0.0, 8.4, 20.7, 38.5, 64.8, 97.2, 130.2, 163.5, 196.0, 222.5, 240.6, 252.8, 261.1], "energy_meV_per_formula_unit": [0.0, 19.0, 68.4, 142.5, 239.3, 324.4, 355.5, 324.1, 239.0, 142.7, 69.2, 21.6, 3.8], "largest_force_left_eV_per_A": 0.06}}, "top": {"r²SCAN+rVV10": {"a_A": 3.137, "c_A": 4.459, "c_over_a": 1.421, "mean_u": 0.4994, "least_and_most_buckling_of_a_column_A": [0.0, 0.02], "volume_per_cation_site_A3": 19.01, "by_element": {"Al": {"coordination": 3.5, "bond_A": 1.829, "bader_charge_e": 2.52}, "Zn": {"coordination": 3.4, "bond_A": 1.919, "bader_charge_e": 1.13}, "Ti": {"coordination": 4.0, "bond_A": 1.892, "bader_charge_e": 2.05}, "N": {"coordination": 3.5, "bond_A": 1.84, "bader_charge_e": -2.37}}, "mean_stress_in_the_plane_GPa": -30.4}, "gap_eV": {"r²SCAN+rVV10": 1.43, "HSE06": 2.33}}}}, "lowest_free_path_found": {"search": "PET-MAD relaxed 10 paths, towards 1 reversed state. The one that was kept, by its r²SCAN+rVV10 top, began as the route by the layered hexagonal structure, taken by single columns. It has 23 high summits in PET-MAD, of which r²SCAN+rVV10 refined 1.", "barrier_meV_per_formula_unit": {"r²SCAN+rVV10": 81.8, "r²SCAN": 78.2, "PBEsol": 79.2, "LDA": 82.7, "HSE06": 78.0}, "r²SCAN+rVV10": {"barrier_eV_per_cell": 3.93, "barrier_over_the_lowest_uniform_one": 0.23, "columns_at_the_top": {"under a fifth of the way": 13, "on their way": 1, "over four fifths of the way": 10}}, "top": {"r²SCAN+rVV10": {"a_A": 3.137, "c_A": 5.058, "c_over_a": 1.612, "mean_u": 0.4822, "least_and_most_buckling_of_a_column_A": [-0.66, 0.65], "volume_per_cation_site_A3": 21.56, "by_element": {"Al": {"coordination": 3.9, "bond_A": 1.881, "bader_charge_e": 2.5}, "Zn": {"coordination": 3.8, "bond_A": 2.011, "bader_charge_e": 1.1}, "Ti": {"coordination": 4.0, "bond_A": 1.92, "bader_charge_e": 2.05}, "N": {"coordination": 3.9, "bond_A": 1.892, "bader_charge_e": -2.35}}, "mean_stress_in_the_plane_GPa": -1.6}, "gap_eV": {"r²SCAN+rVV10": 1.99, "HSE06": 2.96}}}, "changes": {"from": "AlN with Zn on 8.33% of the cation sites and Ti on 8.33% of the cation sites, stress-free", "the barrier to uniform reversal by the layered hexagonal structure, in meV per formula unit": {"r²SCAN+rVV10": 177.6, "r²SCAN": 174.0, "PBEsol": 171.4, "LDA": 179.6, "HSE06": 177.3, "methods_agree_on_the_sign": "yes"}, "the barrier on the lowest free path found, in meV per formula unit": {"r²SCAN+rVV10": 0.8, "r²SCAN": 0.7, "PBEsol": 0.9, "LDA": 1.1, "HSE06": 0.9, "methods_agree_on_the_sign": "too close to tell"}, "the polarisation that reverses by the layered hexagonal structure, in μC/cm²": {"r²SCAN+rVV10": 0.1, "r²SCAN": 0.0, "PBEsol": 0.0, "LDA": 0.1, "methods_agree_on_the_sign": "too close to tell"}}, "r²SCAN+rVV10_structure_at_the_top_by_the_layered_hexagonal_structure": {"cell_A": [[9.412, 0.0, 0.0], [0.0, 10.868, 0.0], [0.0, 0.0, 8.918]], "fractional_positions": {"Al": "0.0029 0.9996 0.9729; 0.1678 0.2473 0.9723; 0.0009 0.1648 0.2205; 0.1670 0.4137 0.2136; 0.9966 0.9996 0.4690; 0.1635 0.2485 0.4695; 0.0003 0.1651 0.7215; 0.1629 0.4118 0.7283; 0.0010 0.5009 0.9659; 0.1673 0.7531 0.9547; 0.0018 0.6687 0.2204; 0.1677 0.9200 0.2286; 0.9985 0.5009 0.4764; 0.1649 0.7514 0.4867; 0.9990 0.6662 0.7217; 0.1664 0.9218 0.7134; 0.3318 0.0010 0.9720; 0.4971 0.2498 0.9645; 0.3336 0.1663 0.2293; 0.4969 0.4112 0.2168; 0.5037 0.2477 0.4768; 0.3316 0.1644 0.7125; 0.3341 0.4998 0.9572; 0.4989 0.7505 0.9510; 0.4994 0.9230 0.2208; 0.5022 0.7525 0.4910; 0.5008 0.9230 0.7213; 0.8348 0.2498 0.9620; 0.6641 0.1643 0.2118; 0.6691 0.0003 0.4697; 0.8320 0.2479 0.4800; 0.6675 0.1630 0.7297; 0.8359 0.4152 0.7217; 0.6644 0.4986 0.9537; 0.8351 0.7493 0.9639; 0.8330 0.9200 0.2122; 0.6676 0.4994 0.4887; 0.8346 0.7524 0.4784; 0.6704 0.6687 0.7214; 0.8334 0.9189 0.7295", "Zn": "0.3347 0.0005 0.4702; 0.5018 0.4113 0.7256; 0.3328 0.6696 0.7236; 0.6650 0.9994 0.9715", "Ti": "0.3305 0.6674 0.2187; 0.3344 0.4983 0.4877; 0.8337 0.4143 0.2206; 0.6666 0.6686 0.2209", "N": "0.0001 0.0008 0.2202; 0.1649 0.2497 0.2213; 0.9976 0.1666 0.4696; 0.1608 0.4154 0.4698; 0.9989 0.0015 0.7212; 0.1643 0.2485 0.7201; 0.9997 0.1672 0.9719; 0.1666 0.4162 0.9712; 0.0043 0.5020 0.2204; 0.1634 0.7532 0.2220; 0.9992 0.6654 0.4698; 0.1587 0.9142 0.4696; 0.9999 0.4995 0.7217; 0.1582 0.7550 0.7193; 0.0020 0.6657 0.9718; 0.1654 0.9158 0.9722; 0.3317 0.0022 0.2064; 0.4998 0.2471 0.2218; 0.3322 0.1763 0.4710; 0.5054 0.4162 0.4547; 0.3321 0.0001 0.7358; 0.5007 0.2402 0.7193; 0.3323 0.1689 0.9706; 0.4990 0.4183 0.9856; 0.3307 0.4961 0.2253; 0.5009 0.7550 0.2215; 0.3345 0.6701 0.4580; 0.5066 0.9129 0.4685; 0.3257 0.4957 0.7157; 0.5090 0.7540 0.7204; 0.3329 0.6655 0.9824; 0.4931 0.9114 0.9730; 0.6682 0.0005 0.2346; 0.8336 0.2467 0.2194; 0.6693 0.1680 0.4695; 0.8335 0.4160 0.4686; 0.6696 0.9998 0.7059; 0.8344 0.2507 0.7225; 0.6675 0.1754 0.9712; 0.8338 0.4181 0.9737; 0.6631 0.4976 0.2215; 0.8369 0.7518 0.2200; 0.6681 0.6653 0.4685; 0.8350 0.9148 0.4694; 0.6752 0.5037 0.7209; 0.8348 0.7504 0.7221; 0.6666 0.6653 0.9735; 0.8413 0.9124 0.9716"}}, "run_times": ["one route's r²SCAN+rVV10 relaxations and elastic bands in our DFT code, with starts and steps from PET-MAD (96 atoms): 459 s on 8 vCPUs (AMD EPYC 9755).", "a search for paths with PET-MAD, and its r²SCAN+rVV10 saddles in our DFT code, 2 runs (96 atoms): 2,468 to 6,288 s each on 16 vCPUs (AMD EPYC 9755).", "r²SCAN+rVV10 single points in our DFT code, with a search for lower electronic states and Bader charges (96 atoms): 349 s on 8 vCPUs (AMD EPYC 9755).", "the phases, bands and saddle relaxed again in r²SCAN, in our DFT code, with steps from PET-MAD (96 atoms): 468 s on 8 vCPUs (AMD EPYC 9755).", "r²SCAN single points in our DFT code, with a search for lower electronic states (96 atoms): 191 s on 8 vCPUs (AMD EPYC 9755).", "the phases, bands and saddle relaxed again in PBEsol, in our DFT code, with steps from PET-MAD (96 atoms): 333 s on 8 vCPUs (AMD EPYC 9755).", "PBEsol single points in our DFT code, with a search for lower electronic states (96 atoms): 43 s on 8 vCPUs (AMD EPYC 9755).", "the phases, bands and saddle relaxed again in LDA, in our DFT code, with steps from PET-MAD (96 atoms): 349 s on 8 vCPUs (AMD EPYC 9755).", "LDA single points in our DFT code, with a search for lower electronic states (96 atoms): 40 s on 8 vCPUs (AMD EPYC 9755).", "HSE06 single points in our DFT code, with a search for lower electronic states (96 atoms): 26 s on one H100.", "r²SCAN+rVV10 single points in our DFT code, with a search for lower electronic states and Berry phases (96 atoms): 495 s on 8 vCPUs (AMD EPYC 9755).", "r²SCAN single points in our DFT code, with a search for lower electronic states and Berry phases (96 atoms): 375 s on 8 vCPUs (AMD EPYC 9755).", "PBEsol single points in our DFT code, with a search for lower electronic states and Berry phases (96 atoms): 96 s on 8 vCPUs (AMD EPYC 9755).", "LDA single points in our DFT code, with a search for lower electronic states and Berry phases (96 atoms): 85 s on 8 vCPUs (AMD EPYC 9755)."]}